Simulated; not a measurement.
{"formula": "Fe4Rh5", "space_group": "I4/mmm", "property": "magnetic ground state among collinear orders", "method": {"name": "r²SCAN", "program": "dft", "known_error": "On metals of V to Ni other than oxides and halides in our tests, it told rightly whether a magnet has a net moment or is an antiferromagnet in 82 of 96, made strong magnets' net moments 14% too large on average, and gave moments to 13 of 22 that have no magnetic order. Its competing phases and elements may have used any of our builds. Put on one zero, their energies agreed within 0.13 meV per atom in nine of ten, but about one magnetic run in fifty ended in another state."}, "notes": ["The moments are spins alone, and a site's is that within a sphere whose radius is about 0.4 of its atom's shortest bond.", "A label such as Rh1 counts that element's sites, in the structure's order.", "The polarisation is averaged over about 0.1 eV.", "Moments that are too large can reverse the polarisation's sign, as they do in iron.", "r²SCAN puts the magnetic metals Cr, Fe and Co too low in energy beside many of their compounds, so one that has been made can seem unstable, most of all where that element is among its competing phases.", "In our tests r²SCAN made most magnetic metals' net moments too large, a few by over half. A weak moment can be several times too large, and even a large one may not be real."], "caution": "Some of these results are doubtful; see the notes after them.", "values": {"magnetic_order": "ferromagnetic", "kind_of_order_is_decided_in_this_method": false, "net_moment_μB_per_formula_unit": 15.15, "magnetisation_T": 1.47, "site_moments_μB": {"Fe": 3.25, "Rh1": 0.55, "Rh2": 0.55}, "spin_polarisation_at_fermi_level_percent": 25, "list_of_orders": [{"order": "parallel spins", "energy_meV_per_magnetic_atom": 0}, {"order": "spins opposed in none of the Fe–Fe pairs at 2.71 Å and half at 3.69 Å", "energy_meV_per_magnetic_atom": 5.8}, {"order": "spins opposed in 2/5 of the Fe–Fe pairs at 2.71 Å and none at 3.69 Å", "energy_meV_per_magnetic_atom": 50}, {"order": "spins opposed in none of the Fe–Fe pairs at 2.71 Å and all at 3.69 Å", "energy_meV_per_magnetic_atom": 57}]}, "structure": {"cell": {"a": 7.944, "c": 3.811}, "sites": [["Fe", "8i", 0.3288, 0, 0], ["Rh", "2a", 0, 0, 0], ["Rh", "8h", 0.3319, 0.3319, 0]], "relaxed_in": "r²SCAN", "starting_structure": "a calculated one from the Alexandria database"}, "ground_state": {"method": "r²SCAN", "program": "dft", "energy_above_hull_meV_per_atom": 142}, "notes_on_the_results": {"notes": ["By their coarse meshes of k-points, the list's energies can be several meV off.", "The magnetic order is undecided, since the lowest states are too close to rank with confidence. One of them has opposed spins and no net moment, and the values are for another.", "This is the lowest state found from 14 collinear starts. The list's distances and energies, per Fe, are from rougher runs with fewer k-points, on the structure relaxed from parallel spins. With the two compared states relaxed and with the full k-points, the best other state lies 3.6 meV per Fe higher. The list leaves out further states, from +124 up."]}}